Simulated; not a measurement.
{"series": "Ions by the loss of OH from AsHₙ(OH), in the gas", "what_changes": "the number of H ligands, n", "about": "These values are gathered from the members' own records, and the series may have further members that aren't given here. A pair of members is compared in the methods that have both. The methods disagree on it if two put it in opposite orders, each by more than any stated margin, and it's otherwise too close to tell if one is within that margin. Signs are counted likewise. A percentage is null where the mean size is within the margin. Agreement between methods doesn't show that they're right.", "quantities": [{"quantity": "the threshold at 0 K of dissociative attachment, with the electron on what is lost, in eV", "methods_and_checks": ["A threshold is the least energy that an electron has to bring for the parts at rest, with no barrier or resonance calculated, and a negative one means that the step gives out energy. Single points in PySCF, in a triple-zeta basis with diffuse functions (quadruple zeta for CCSD(T)), on ωB97X-D3(BJ) structures, with a shared spin–orbit shift and, unless the value is vertical, zero-point energy. A member may never have been made. Each ion has the lowest form that any start reached. Other isomers weren't searched for, and may lie lower. Thresholds of attachment aren't checked against measurements."], "members": [{"member": "e⁻ + As(OH) → As + OH⁻", "ωB97M-V": 1.53, "PBE0-D3(BJ)": 1.62, "r²SCAN-D4": 1.63, "B2GP-PLYP-D3(BJ)": 1.46, "CCSD(T)": 1.34}, {"member": "e⁻ + AsH(OH) → AsH + OH⁻", "ωB97M-V": 1.56, "PBE0-D3(BJ)": 1.64, "r²SCAN-D4": 1.62, "B2GP-PLYP-D3(BJ)": 1.51, "CCSD(T)": 1.45}, {"member": "e⁻ + AsH2(OH) → AsH2 + OH⁻", "ωB97M-V": 1.54, "PBE0-D3(BJ)": 1.58, "r²SCAN-D4": 1.51, "B2GP-PLYP-D3(BJ)": 1.49, "CCSD(T)": 1.49}], "agreement": {"margin": 0.05, "all methods": {"on_each_member's_sign": {"agree": 3, "disagree": 0}, "on_each_pair's_order": {"agree": 0, "disagree": 1, "too_close_to_tell": 2}}, "PBE0-D3(BJ) against ωB97M-V": {"on_each_member's_sign": {"agree": 3, "disagree": 0}, "on_each_pair's_order": {"agree": 0, "disagree": 0, "too_close_to_tell": 3}, "mean_difference": 0.07, "mean_absolute_difference_as_percent_of_the_mean_size": 4.5, "mean_absolute_difference_in_changes_between_members_as_percent_of_their_mean_size": null}, "r²SCAN-D4 against ωB97M-V": {"on_each_member's_sign": {"agree": 3, "disagree": 0}, "on_each_pair's_order": {"agree": 0, "disagree": 0, "too_close_to_tell": 3}, "mean_difference": 0.0433, "mean_absolute_difference_as_percent_of_the_mean_size": 4.1, "mean_absolute_difference_in_changes_between_members_as_percent_of_their_mean_size": null}, "B2GP-PLYP-D3(BJ) against ωB97M-V": {"on_each_member's_sign": {"agree": 3, "disagree": 0}, "on_each_pair's_order": {"agree": 0, "disagree": 0, "too_close_to_tell": 3}, "mean_difference": -0.0567, "mean_absolute_difference_as_percent_of_the_mean_size": 3.7, "mean_absolute_difference_in_changes_between_members_as_percent_of_their_mean_size": null}, "CCSD(T) against ωB97M-V": {"on_each_member's_sign": {"agree": 3, "disagree": 0}, "on_each_pair's_order": {"agree": 0, "disagree": 0, "too_close_to_tell": 3}, "mean_difference": -0.117, "mean_absolute_difference_as_percent_of_the_mean_size": 7.6, "mean_absolute_difference_in_changes_between_members_as_percent_of_their_mean_size": null}}}, {"quantity": "the threshold at 0 K of dissociative ionisation, in eV", "methods_and_checks": ["A threshold is the least energy that an electron has to bring for the parts at rest, with no barrier or resonance calculated, and a negative one means that the step gives out energy. Single points in PySCF, in a triple-zeta basis with diffuse functions (quadruple zeta for CCSD(T)), on ωB97X-D3(BJ) structures, with a shared spin–orbit shift and, unless the value is vertical, zero-point energy. A member may never have been made. Each ion has the lowest form that any start reached. Other isomers weren't searched for, and may lie lower. The check that follows covers only the members that are marked as within it. On 16 measured thresholds of dissociative ionisation (of halomethanes, three hydrides and three carbonyls), ωB97M-V is off by a mean of 0.25 eV (2.1%), which passes the limit of 3% that was set beforehand, as do its trends."], "members": [{"member": "e⁻ + As(OH) → As⁺ + OH + 2 e⁻", "note": "One determinant may give only part of the spin–orbit lowering of the free As⁺, so thresholds that produce it may be too high.", "ωB97M-V": 12.84, "PBE0-D3(BJ)": 13.02, "r²SCAN-D4": 13.22, "B2GP-PLYP-D3(BJ)": 12.88, "CCSD(T)": 12.92}, {"member": "e⁻ + AsH(OH) → AsH⁺ + OH + 2 e⁻", "ωB97M-V": 12.7, "PBE0-D3(BJ)": 12.84, "r²SCAN-D4": 13.02, "B2GP-PLYP-D3(BJ)": 12.73, "CCSD(T)": 12.78}, {"member": "e⁻ + AsH2(OH) → AsH2⁺ + OH + 2 e⁻", "ωB97M-V": 12.55, "PBE0-D3(BJ)": 12.65, "r²SCAN-D4": 12.79, "B2GP-PLYP-D3(BJ)": 12.58, "CCSD(T)": 12.62}], "agreement": {"margin": 0.05, "all methods": {"on_each_member's_sign": {"agree": 3, "disagree": 0}, "on_each_pair's_order": {"agree": 3, "disagree": 0}}, "PBE0-D3(BJ) against ωB97M-V": {"on_each_member's_sign": {"agree": 3, "disagree": 0}, "on_each_pair's_order": {"agree": 3, "disagree": 0}, "mean_difference": 0.14, "mean_absolute_difference_as_percent_of_the_mean_size": 1.1, "mean_absolute_difference_in_changes_between_members_as_percent_of_their_mean_size": 27.6}, "r²SCAN-D4 against ωB97M-V": {"on_each_member's_sign": {"agree": 3, "disagree": 0}, "on_each_pair's_order": {"agree": 3, "disagree": 0}, "mean_difference": 0.313, "mean_absolute_difference_as_percent_of_the_mean_size": 2.5, "mean_absolute_difference_in_changes_between_members_as_percent_of_their_mean_size": 48.3}, "B2GP-PLYP-D3(BJ) against ωB97M-V": {"on_each_member's_sign": {"agree": 3, "disagree": 0}, "on_each_pair's_order": {"agree": 3, "disagree": 0}, "mean_difference": 0.0333, "mean_absolute_difference_as_percent_of_the_mean_size": 0.3, "mean_absolute_difference_in_changes_between_members_as_percent_of_their_mean_size": 3.4}, "CCSD(T) against ωB97M-V": {"on_each_member's_sign": {"agree": 3, "disagree": 0}, "on_each_pair's_order": {"agree": 3, "disagree": 0}, "mean_difference": 0.0767, "mean_absolute_difference_as_percent_of_the_mean_size": 0.6, "mean_absolute_difference_in_changes_between_members_as_percent_of_their_mean_size": 3.4}}}, {"quantity": "the threshold at 0 K of dissociative attachment, with the electron on what remains, in eV", "methods_and_checks": ["A threshold is the least energy that an electron has to bring for the parts at rest, with no barrier or resonance calculated, and a negative one means that the step gives out energy. Single points in PySCF, in a triple-zeta basis with diffuse functions (quadruple zeta for CCSD(T)), on ωB97X-D3(BJ) structures, with a shared spin–orbit shift and, unless the value is vertical, zero-point energy. A member may never have been made. Each ion has the lowest form that any start reached. Other isomers weren't searched for, and may lie lower. Thresholds of attachment aren't checked against measurements."], "members": [{"member": "e⁻ + As(OH) → As⁻ + OH", "ωB97M-V": 2.44, "PBE0-D3(BJ)": 2.41, "r²SCAN-D4": 2.4, "B2GP-PLYP-D3(BJ)": 2.48, "CCSD(T)": 2.41}, {"member": "e⁻ + AsH(OH) → AsH⁻ + OH", "ωB97M-V": 2.22, "PBE0-D3(BJ)": 2.19, "r²SCAN-D4": 2.18, "B2GP-PLYP-D3(BJ)": 2.27, "CCSD(T)": 2.21}, {"member": "e⁻ + AsH2(OH) → AsH2⁻ + OH", "ωB97M-V": 2.05, "PBE0-D3(BJ)": 2.0, "r²SCAN-D4": 1.96, "B2GP-PLYP-D3(BJ)": 2.1, "CCSD(T)": 2.05}], "agreement": {"margin": 0.05, "all methods": {"on_each_member's_sign": {"agree": 3, "disagree": 0}, "on_each_pair's_order": {"agree": 3, "disagree": 0}}, "PBE0-D3(BJ) against ωB97M-V": {"on_each_member's_sign": {"agree": 3, "disagree": 0}, "on_each_pair's_order": {"agree": 3, "disagree": 0}, "mean_difference": -0.0367, "mean_absolute_difference_as_percent_of_the_mean_size": 1.6, "mean_absolute_difference_in_changes_between_members_as_percent_of_their_mean_size": 5.1}, "r²SCAN-D4 against ωB97M-V": {"on_each_member's_sign": {"agree": 3, "disagree": 0}, "on_each_pair's_order": {"agree": 3, "disagree": 0}, "mean_difference": -0.0567, "mean_absolute_difference_as_percent_of_the_mean_size": 2.5, "mean_absolute_difference_in_changes_between_members_as_percent_of_their_mean_size": 12.8}, "B2GP-PLYP-D3(BJ) against ωB97M-V": {"on_each_member's_sign": {"agree": 3, "disagree": 0}, "on_each_pair's_order": {"agree": 3, "disagree": 0}, "mean_difference": 0.0467, "mean_absolute_difference_as_percent_of_the_mean_size": 2.1, "mean_absolute_difference_in_changes_between_members_as_percent_of_their_mean_size": 2.6}, "CCSD(T) against ωB97M-V": {"on_each_member's_sign": {"agree": 3, "disagree": 0}, "on_each_pair's_order": {"agree": 3, "disagree": 0}, "mean_difference": -0.0133, "mean_absolute_difference_as_percent_of_the_mean_size": 0.6, "mean_absolute_difference_in_changes_between_members_as_percent_of_their_mean_size": 7.7}}}]}